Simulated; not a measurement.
{"formula": "CaAgIn3", "space_group": "I4mm", "property": "plasma frequency and Fermi velocity", "method": {"name": "r²SCAN", "program": "The DFT code and BoltzTraP2 26.3.1", "known_error": "In our tests on 28 metals, its plasma frequencies missed the measured ones by 13% in the median and were mostly too high, most of all in the magnets Fe and FeSn, at 1.7 and 2.6 times the measured."}, "notes": ["BoltzTraP2 interpolated the bands from 387 irreducible k-points. The sums over the Fermi surface are at 300 K, without spin–orbit coupling. The plasma frequency is Drude's, unscreened. All electrons are taken to have one mean free path λ, which isn't calculated. Correlations that make electrons heavier are left out."], "values": {"plasma_frequency_eV": 5.41, "rms_fermi_velocity_1e5_m_per_s": 9.87, "resistivity_times_mean_free_path_1e-16_ohm_m2": 17.5, "lowest_plasma_frequency_eV": 3.18, "highest_plasma_frequency_eV": 6.23, "resistivity_times_mean_free_path_along_best_axis_1e-16_ohm_m2": 13.7, "resistivity_times_mean_free_path_along_worst_axis_1e-16_ohm_m2": 39.8}, "structure": {"cell": {"a": 4.432, "c": 12.93}, "sites": [["Ca", "2a", 0, 0, 0], ["Ag", "2a", 0, 0, 0.4078], ["In", "2a", 0, 0, 0.6152], ["In", "4b", 0, 0.5, 0.2703]], "relaxed_in": "r²SCAN", "starting_structure": "a calculated one from the Alexandria database"}, "ground_state": {"method": "r²SCAN", "program": "dft", "energy_above_hull_meV_per_atom": 34, "magnetic_order": "none"}, "notes_on_the_results": {"notes": ["The plasma frequency is 6.23 eV in the ab plane and 3.18 along c, with a root mean square of 5.41. On their own k-mesh, these sums have 0.29 states per eV and atom at the Fermi level.", "The resistivity times λ is 13.7 × 10⁻¹⁶ Ω m² in the ab plane and 39.8 along c, with a harmonic mean of 17.5."]}, "run_times": {"this_property": ["r²SCAN single point with band energies, 4 runs (5 atoms, 400 k-points): from 15 s (bands at 65 k-points) to 31 s (bands at 320 k-points) on 4 vCPUs (AMD EPYC), summing to 98 s.", "r²SCAN single point with band energies (5 atoms, 400 k-points, bands at 387 k-points): 11 s on 16 vCPUs (AMD EPYC).", "BoltzTraP2, band interpolation and Boltzmann transport, 3 runs (5 atoms, 3 bands): from 7 s (387 irreducible k-points) to 12 s (161 irreducible k-points) on 4 vCPUs (AMD EPYC), summing to 28 s.", "Together these used 11 vCPU-minutes."]}}